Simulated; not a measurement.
{"formula": "SmRh3Si2", "space_group": "P6/mmm", "property": "electric field gradients and quadrupole couplings", "method": {"name": "r²SCAN", "program": "our DFT code", "known_error": "In our tests on 74 crystals, 83 quadrupole couplings of various elements lay typically 10% from the measured ones, and within 25% four times in five, though small ones can be far off."}, "notes": ["The gradients are for atoms at rest. Vzz is the tensor's principal value of largest size.", "In our tests on five metals of lanthanides with 4f in the core, each relaxed in both codes, our DFT code's and VASP's gradients at atoms other than the lanthanide and Pt differed by up to a quarter, and small ones and their asymmetries by more.", "The remaining notes are on the crystal's structure and ground state.", "A real form can lie above another if it is made at high pressure or temperature. DFT can also misrank two forms, as r²SCAN puts rutile above anatase, and hcp Co above bcc.", "Sm is calculated as trivalent, with its 4f electrons held in the core, so their moment and levels are left out. Its PAW file is pslibrary's, regenerated with an added f projector that was set by agreement with VASP."], "caution": "Some of these results are doubtful; see the notes after them.", "structure": {"cell": {"a": 5.536, "c": 3.639}, "sites": [["Sm", "1a", 0, 0, 0], ["Rh", "3g", 0.5, 0, 0.5], ["Si", "2c", "1/3", "2/3", 0]], "relaxed_in": "r²SCAN", "starting_structure": "a calculated one from the Materials Project"}, "values": {"sites": {"Sm": {"Vzz_1e21_V_per_m2": null}, "Rh": {"Vzz_1e21_V_per_m2": 4.02, "asymmetry": 0.2, "Vzz_axis": "along c"}, "Si": {"Vzz_1e21_V_per_m2": -3.75, "asymmetry": 0.0}}}, "ground_state": {"method": "r²SCAN", "program": "our DFT code", "energy_above_hull_meV_per_atom": 45, "magnetic_order_without_4f_moments": "none"}, "notes_on_the_results": {"notes": ["In 10²¹ V/m², Vzz comes out as +8.59 (asymmetry 0.00) at Sm. That isn't given as a value, since the 4f electrons are frozen as a round shell, which leaves out their own gradient.", "At Rh, a coarser mesh of k-points changes the gradient by 10%.", "By Löwdin's projections, Rh's d orbitals hold 8.39 electrons, and dxy + dx²−y² − (dxz + dyz)/2 − dz² is −0.03, with z along the axis of Vzz. These counts move charge from anions to cations, so they compare only between sites with like neighbours, and to about 0.03 electron. A positive imbalance makes Vzz more positive, but uneven p orbitals, which aren't counted, often outweigh it.", "At Si, a coarser mesh of k-points may change the gradient by up to a quarter, or by 0.04 × 10²¹ V/m² where it is small.", "The remaining notes are on the crystal's structure and ground state.", "The crystal lies 45 meV per atom above another structure of this formula, one built by analogy with a form of CeRh₃Si₂, in space group Imma."]}, "run_times": {"this_property": ["Our DFT code, r²SCAN single point with electric field gradients, 2 runs (6 atoms): 20 s (2,592 k-points) and 24 s (4,950 k-points) on 4 vCPUs (AMD EPYC).", "Our DFT code, r²SCAN single point (6 atoms, 1,134 k-points): 13 s on 4 vCPUs (AMD EPYC).", "Together these used 3.8 vCPU-minutes."]}}